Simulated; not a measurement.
{"formula": "Sc4RhPd2Zn", "space_group": "R-3m", "property": "orbital make-up of the electronic states", "method": {"name": "r²SCAN, with Löwdin's projections of the states", "program": "our DFT code", "known_error": "In our tests on 61 crystals, our DFT code and VASP agreed within 0.05 eV on a centre and 1 point on a share nine times in ten, but another choice of orbitals often changes a share by 10 to 60% of itself, and typically moves a centre by 0.1 eV, or by 0.3 for an early metal's d and 0.7 for a metal's p."}, "notes": ["Our DFT code projects the states on free atoms' orbitals, made orthogonal by Löwdin's method, and our own script averages over energy, so counts and shares are approximate.", "A shell's centre is the mean energy of the middle 80% of its filled states, over all its element's atoms, and its marks are the means around their 10% and 90% points. Its count includes its share of the bonds, so a formally empty shell has one too.", "In our tests against measurement (in arXiv:1505.05245 and arXiv:2007.11150), r²SCAN put the d states of Zn and Cd 1.6 to 3.2 eV too high.", "Energies are from the Fermi level, and states are counted down to −12 eV, or −17 for Sc 3d and Zn 3d. A shell may have gaps between its marks, so its centre is a mean and needn't be a level. Weight in a distant band can pull a mark far out, and the centre too.", "Densities of states are of both spins, and are converged to about 5%, except beside narrow peaks and in dips. Those at the Fermi level are averaged over about 0.1 eV, so beside a steep edge they take in its tail.", "The rest of the states lies in shells that aren't named, such as most elements' outer s, or in no orbital, as between the atoms. Most metals' empty p shells aren't projected on, so their neighbours' counts and shares take in part of that weight.", "The d shell of Sc is wide enough to take in part of the neighbours' states, so its weight in the filled states and at the Fermi level can be too high."], "structure": {"cell": {"a": 4.639, "c": 22.803}, "sites": [["Sc", "6c", 0, 0, 0.1219], ["Sc", "6c", 0, 0, 0.3725], ["Rh", "3a", 0, 0, 0], ["Pd", "6c", 0, 0, 0.2495], ["Zn", "3b", 0, 0, 0.5]], "relaxed_in": "r²SCAN", "starting_structure": "a calculated one from the Alexandria database"}, "values": {"filled_shells": {"Sc 3d": {"electrons_per_atom": 1.8, "centre_eV": -2.26, "lower_mark_eV": -4.4, "upper_mark_eV": -0.3}, "Rh 4d": {"electrons_per_atom": 8.4, "centre_eV": -2.76, "lower_mark_eV": -4.1, "upper_mark_eV": -1.8}, "Pd 4d": {"electrons_per_atom": 9.3, "centre_eV": -3.73, "lower_mark_eV": -4.3, "upper_mark_eV": -2.5}, "Zn 3d": {"electrons_per_atom": 9.9, "centre_eV": -7.44, "lower_mark_eV": -7.5, "upper_mark_eV": -7.4}}, "states_at_the_fermi_level_per_eV_per_atom": 0.56, "mean_states_per_eV_per_atom_in_ranges_from_the_fermi_level": {"−1.5 to 0 eV": 0.51, "−0.3 to 0 eV": 0.55, "0 to 0.3 eV": 0.56, "0 to 1.5 eV": 0.93}, "shares_at_the_fermi_level_percent": {"Sc 3d": 51, "Pd 4d": 10, "Rh 4d": 5, "the rest": 34}, "states_at_the_fermi_level_per_eV_per_atom_of_its_element": {"Sc 3d": 0.57, "Rh 4d": 0.25, "Pd 4d": 0.23, "Zn 3d": 0.009}}, "ground_state": {"method": "r²SCAN", "program": "our DFT code", "energy_above_hull_meV_per_atom": 13, "magnetic_order": "none"}, "notes_on_the_results": {"notes": ["Within 1.5 eV of the Fermi level the density of states, per eV and atom and averaged over about 0.1 eV, is highest (1.55) at the upper end of that range. Within 1.5 eV of the Fermi level it is lowest (0.42) at the lower end of that range."]}, "run_times": {"this_property": ["Our DFT code, r²SCAN single point with density of states (8 atoms, 9×9×9 k-mesh, 17×17×17 k-mesh for the density of states): 26 s on 16 vCPUs (AMD EPYC)."]}}